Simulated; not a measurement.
{"property": "core-level binding energies and their shifts (XPS)", "surface": "bare Ir(111)", "species": "pyrrole (pyrrole), adsorbed whole. 4 of its C are each bonded to 1 Ir of the surface; its N is bonded to 1 Ir of the surface.", "structure_from": "r²SCAN+rVV10 in our DFT code relaxed it, after a search with a learned potential. It's the lowest structure found in which the adsorbate stays whole, and its reactions, which may lead lower, weren't searched for. In that functional it lies at -2.09 eV from the clean slab and the free adsorbate.", "series": ["Core levels after adsorption of aromatic rings on bare Ir(111), changing the ring", "Core levels after adsorption of pyrrole on the close-packed faces of bare metals, changing the metal"], "slab": "The slab was cut from the bulk crystal, with 4 atomic layers. The lowest 2 are held at the bulk's places. Here its cell has 64 Ir, 4 C, N and 5 H in all, on 1.02 nm², which makes 0.98 of the added species per nm².", "definition": "A binding energy is the energy that takes one electron out of that atom's core shell, with the other electrons relaxed and the nuclei held, as in the main line of an X-ray photoelectron spectrum (XPS). It counts from the Fermi level. For a shift from a gas, the clean face's work function is added. A shift is this line less the other, so that a positive one is a higher binding energy. Its initial-state part is the change in the depth of the shell's Kohn–Sham level without a hole, and its final-state part is the rest, which is negative where the hole is better screened. Satellites, multiplets and vibrations are left out.", "method": "Plane-wave PAW DFT in VASP 6.6.1, in r²SCAN, RPBE and PBEsol, all on that one structure, with a cutoff of 450 eV, real-space projectors, Gaussian smearing of 0.15 eV, a shifted 3×3 mesh, and the Coulomb kernel cut off across the vacuum. The PAW files are Ir, C, N_GW and H. Each energy is the difference of two self-consistent total energies, with and without the hole (ΔSCF). The hole is spherical and has no spin, and the rest of the core is frozen. The runs have no spin. The electron goes to the Fermi level. Our own classical correction, for a charge and its mirror image with the calculated dipole, takes out the repulsion of the hole's periodic images. Charges are Bader's, from critic2, and count the hole's own. They're only a rough guide to a shift, since a hole makes its atom's basin swell, and the border between two atoms of one element moves easily. So a species' gain of Bader electrons overstates what the hole draws from the slab, most of all where its atom is bonded to the surface. A bond here is a distance within about 0.4 Å of the sum of two covalent radii.", "scale": "The calculation gives only differences, so each functional is made to match one measured line of each element, which no shift depends on: N 1s at 405.52 eV in NH3 gas (as given by Jana and Herbert, 2023); C 1s at 290.84 eV in CH4 gas (as given by Wang and Chong, 2025); Ir 4f7/2 at 60.8 eV from the Fermi level in iridium (as given by the X-Ray Data Booklet).", "known_errors": "Our lab check was on faces of metals, clean and with atoms or small molecules. r²SCAN missed 19 measured shifts of the substrate's own top atoms by 0.07 eV on average, or 20% of their mean size (RPBE by 0.06 eV and PBEsol by 0.06 eV), and by 0.1 at most, and had the right sign in 15 of the 15 of 0.2 eV or more. It missed 34 binding energies by 0.20 eV on average, or 0.05% (RPBE by 0.26 eV and PBEsol by 0.27 eV), and by 0.7 at most. In a change of those from one species or surface to another it missed by 0.29 eV, or 23% of the changes' mean size. That met our own marks. It had no case like this one, with such a species on this sort of substrate, so these values' errors may be larger. On the molecules by which we chose the PAW files, r²SCAN's shifts differed on average from those of all-electron PySCF, whose whole core relaxes, by 0.04 eV for N (1%; 8 molecules; 0.02 eV in the final-state part alone) and 0.05 eV for C (1%; 10 molecules; 0.03 eV in the final-state part alone). No all-electron calculation has tested the frozen core of Ir. In tests on Al, Cu or Ru, a line moved by 0.02 eV on average and 0.07 at most with the holes twice as far apart, at the same coverage (6 holes, in PBEsol); by 0.01 eV on average and 0.02 at most with a finer k-mesh (6 holes, in PBEsol); by 0.04 eV on average and 0.14 at most with a cutoff of 600 eV and exact projectors (6 holes, in r²SCAN). At the top of a tall species the holes' distance moved one by 0.11 eV. No thicker slab of a metal was tested. No shift of a surface species from a free molecule was checked against measurements, and such a one also has the error of the face's vacuum level. The lines are for this coverage, and include the field of the species in the other cells. In three PBEsol tests outside metals, a quarter of the coverage moved a line by 0.14 to 0.37 eV, or 14 to 27% of the species' change to the vacuum level. A line also depends on its structure: bonds 0.02 Å shorter moved one molecule's Hf 4f by 0.22 eV.", "substrate": {"about": "Its own lines are of a hole in a supercell of 64 atoms of the bulk crystal, at the slab's calculated lattice. The scales' crystals have lattices of their own, so even a pure metal's line can differ a little from the one that sets its scale.", "binding_energy_eV": {"Ir 4f7/2": {"r²SCAN": 60.81, "RPBE": 60.81, "PBEsol": 60.81}}, "clean_face's_work_function_eV": {"r²SCAN": 5.56, "RPBE": 5.35, "PBEsol": 5.64}, "work_function_with_the_species_in_r²SCAN_eV": 4.01}, "lines": [{"line": "N 1s", "atom": "N1", "which_is": "N in pyrrole, bonded to H and 2 C, and to Ir of the surface", "atoms_like_it_with_itself": 1, "bond_lengths_ang": {"H": [1.02], "C": [1.47, 1.47], "surface Ir": [2.14]}, "height_over_the_clean_face's_outermost_heavy_atom_ang": 2.1, "binding_energy_eV": {"r²SCAN": 400.26, "RPBE": 400.3, "PBEsol": 400.38}, "shifts": [{"from": "free pyrrole's N bonded to H and 2 C", "eV": {"r²SCAN": -0.35, "RPBE": -0.44, "PBEsol": -0.22}, "initial-state_part_in_r²SCAN_eV": 2.76, "final-state_part_in_r²SCAN_eV": -3.11}], "in_r²SCAN": {"bader_charge_without_and_with_the_hole_e": [-1.12, -1.18], "species'_gain_of_bader_electrons_with_the_hole": 0.75, "correction_for_the_hole's_images_already_included_eV": -0.01}}, {"line": "C 1s", "atom": "C2", "which_is": "C in pyrrole, bonded to H, C and N, and to Ir of the surface", "atoms_like_it_with_itself": 2, "bond_lengths_ang": {"H": [1.08], "C": [1.43], "N": [1.47], "surface Ir": [2.11]}, "height_over_the_clean_face's_outermost_heavy_atom_ang": 2.1, "binding_energy_eV": {"r²SCAN": 285.41, "RPBE": 285.42, "PBEsol": 285.51}, "shifts": [{"from": "free pyrrole's C bonded to H, N and C", "eV": {"r²SCAN": 0.21, "RPBE": 0.1, "PBEsol": 0.31}, "initial-state_part_in_r²SCAN_eV": 3.17, "final-state_part_in_r²SCAN_eV": -2.96}], "in_r²SCAN": {"bader_charge_without_and_with_the_hole_e": [0.17, -0.79], "species'_gain_of_bader_electrons_with_the_hole": 0.86, "correction_for_the_hole's_images_already_included_eV": -0.01}}, {"line": "C 1s", "atom": "C3", "which_is": "C in pyrrole, bonded to H and 2 C, and to Ir of the surface", "atoms_like_it_with_itself": 2, "bond_lengths_ang": {"H": [1.08], "C": [1.43, 1.48], "surface Ir": [2.17]}, "height_over_the_clean_face's_outermost_heavy_atom_ang": 2.2, "binding_energy_eV": {"r²SCAN": 284.55, "RPBE": 284.57, "PBEsol": 284.66}, "shifts": [{"from": "free pyrrole's C bonded to H and 2 C", "eV": {"r²SCAN": 0.23, "RPBE": 0.11, "PBEsol": 0.32}, "initial-state_part_in_r²SCAN_eV": 3.31, "final-state_part_in_r²SCAN_eV": -3.08}], "in_r²SCAN": {"bader_charge_without_and_with_the_hole_e": [-0.05, -1.14], "species'_gain_of_bader_electrons_with_the_hole": 0.86, "correction_for_the_hole's_images_already_included_eV": -0.01}}, {"line": "Ir 4f7/2", "atom": "Ir4", "which_is": "surface Ir bonded to 9 Ir, and to 2 C of the species", "atoms_like_it_with_itself": 2, "bond_lengths_ang": {"Ir": "2.70 to 2.86", "species C": [2.11, 2.17]}, "height_over_the_clean_face's_outermost_heavy_atom_ang": 0.2, "binding_energy_eV": {"r²SCAN": 60.73, "RPBE": 60.72, "PBEsol": 60.71}, "shifts": [{"from": "the substrate's own line", "eV": {"r²SCAN": -0.08, "RPBE": -0.08, "PBEsol": -0.1}, "initial-state_part_in_r²SCAN_eV": -0.32, "final-state_part_in_r²SCAN_eV": 0.24}], "in_r²SCAN": {"bader_charge_without_and_with_the_hole_e": [0.05, -0.1], "correction_for_the_hole's_images_already_included_eV": 0.0}}, {"line": "Ir 4f7/2", "atom": "Ir5", "which_is": "surface Ir bonded to 9 Ir, and to N of the species", "atoms_like_it_with_itself": 1, "bond_lengths_ang": {"Ir": "2.68 to 2.77", "species N": [2.14]}, "height_over_the_clean_face's_outermost_heavy_atom_ang": 0.0, "binding_energy_eV": {"r²SCAN": 60.66, "RPBE": 60.65, "PBEsol": 60.66}, "shifts": [{"from": "the substrate's own line", "eV": {"r²SCAN": -0.15, "RPBE": -0.16, "PBEsol": -0.15}, "initial-state_part_in_r²SCAN_eV": -0.25, "final-state_part_in_r²SCAN_eV": 0.1}], "in_r²SCAN": {"bader_charge_without_and_with_the_hole_e": [0.11, -0.05], "correction_for_the_hole's_images_already_included_eV": 0.0}}], "agreement_of_the_functionals": {"shifts_whose_sign_they_agree_on": 4, "shifts_whose_sign_they_disagree_on": 0, "other_shifts_within_0.1_eV_of_zero_in_one_or_more": 1, "their_mean_span": "0.13 eV, or 65% of the shifts' mean size"}, "clean_face's_top_atoms'_binding_energies_in_r²SCAN_eV": ["Ir bonded to 9 Ir, 0.0 Å deep: 60.34", "Ir bonded to 12 Ir, 2.2 Å deep: 60.96"], "structure": {"about": "In Å, with z along the outward normal. The atoms with lines are numbered, and the rest of the species and the slab's nearest atoms follow.", "cell_ang": [[10.844, 0.0, 0.0], [-5.422, 9.391, 0.0], [0.0, 0.0, 20.0]], "atoms": ["N1 0.00 0.00 0.00", "C2 -1.35 -0.58 0.05", "C3 -1.57 1.76 0.14", "Ir4 -0.80 2.08 -1.87", "Ir5 0.57 -0.33 -2.04", "C -2.31 0.48 0.14", "C -0.17 1.46 0.05", "H -3.28 0.38 0.60", "H -1.97 2.65 0.60", "H 0.63 2.01 0.52", "H 0.65 -0.38 0.68", "H -1.43 -1.55 0.52", "Ir -2.20 -0.35 -1.87", "Ir 0.53 -1.86 -4.24", "Ir 1.87 0.47 -4.24", "Ir 1.90 -2.67 -2.08", "Ir 3.26 -0.31 -2.08", "Ir 0.54 4.41 -2.08", "Ir -0.83 0.48 -4.24", "Ir -2.18 4.42 -2.09", "Ir 1.93 2.06 -2.10", "Ir -0.82 -2.70 -2.10", "Ir -3.57 2.06 -2.11", "Ir 0.52 2.81 -4.23", "Ir -2.16 2.81 -4.25", "Ir 5.93 -0.32 -2.09", "Ir 1.87 6.72 -2.08"]}, "run_times": ["the ground state of a slab in VASP, in PBEsol and then RPBE and then r²SCAN (74 atoms): 2,418 s on 16 vCPUs (AMD EPYC).", "a core hole of a slab in VASP, in PBEsol and then RPBE and then r²SCAN, 5 runs (74 atoms): 1,654 to 2,488 s each on 16 vCPUs (AMD EPYC, Intel Xeon)."]}